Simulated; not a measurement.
{"formula": "ScMgAu2", "space_group": "P4/mmm", "property": "relaxed structure and formation energy", "method": {"name": "r²SCAN", "program": "our DFT code", "known_error": "On alloys and other crystals with few anions or none in our tests, it missed measured formation enthalpies by 0.05 eV per atom and volumes by 1.5% on average. Its competing phases and elements may have used any of our builds. Put on one zero, their energies agreed within 0.13 meV per atom in nine of ten, but about one magnetic run in fifty ended in another state."}, "notes": ["A learned potential took the relaxation's first steps, and DFT finished it. No distortion of lower symmetry was looked for, except any that an order of spins or orbitals brings, so the crystal may be unstable against one.", "The values with spin–orbit coupling rest on a further run, with no atom moved. All the others leave it out. In our tests on six compounds, our DFT code and VASP differed by 0.01 eV per atom on average in the coupling's effect on the formation energy.", "The hull is built from a list of measured and predicted phases of these elements, in the same method. Most of those were relaxed by a learned potential and then loosely by DFT, which in a few left the potential's cell as it was.", "In our tests the cohesive energies of 22 transition metals missed by 0.4 eV per atom on average, and a compound carries its elements' errors in proportion.", "The states at the Fermi level are averaged over about 0.1 eV.", "The formation energy is relative to hcp Sc (ferromagnetic in r²SCAN, unlike the real metal; the moments lower that metal by about 40 meV per Sc atom), hcp Mg and fcc Au."], "structure": {"cell": {"a": 3.329, "c": 6.694}, "sites": [["Sc", "1a", 0, 0, 0], ["Mg", "1b", 0, 0, 0.5], ["Au", "2h", 0.5, 0.5, 0.2484]], "relaxed_in": "r²SCAN", "before_relaxation": {"source": "a calculated one from the Open Quantum Materials Database", "space_group": "P4/mmm", "cell": {"a": 3.347, "c": 6.699}, "sites": [["Sc", "1a", 0, 0, 0], ["Mg", "1b", 0, 0, 0.5], ["Au", "2h", 0.5, 0.5, 0.2474]]}}, "values": {"formation_energy_eV_per_atom": -0.751, "energy_above_hull_meV_per_atom": 30, "cohesive_energy_eV_per_atom": 3.9, "band_gap_eV": 0.0, "states_at_fermi_level_per_eV_per_atom": 0.45, "unenhanced_sommerfeld_coefficient_mJ_per_K2_per_mol_of_atoms": 1.06, "density_g_per_cm3": 10.37, "volume_Å3_per_atom": 18.55, "magnetic_order": "none", "formation_energy_with_spin_orbit_eV_per_atom": -0.772, "band_gap_with_spin_orbit_eV": 0.0, "states_at_fermi_level_with_spin_orbit_per_eV_per_atom": 0.46, "dimensions_of_bonding": 3, "is_polar": false, "nearest_neighbours_Å": {"Sc–Au": 2.88, "Mg–Au": 2.89}, "neighbours": {"Sc": "8 Au at 2.88 Å, 4 Sc at 3.33 Å and 2 Mg at 3.35 Å", "Mg": "8 Au at 2.89 Å, 4 Mg at 3.33 Å and 2 Sc at 3.35 Å", "Au": "4 Sc at 2.88 Å, 4 Mg at 2.89 Å and 6 Au (5 at 3.33 and 1 at 3.37 Å)"}, "lowest_mixture_of_other_formulas": [{"formula": "ScMg2Au3", "space_group": "P-3m1", "share_of_atoms": 0.5, "formation_energy_eV_per_atom": -0.716, "structure_is_from": "Alexandria"}, {"formula": "Sc2MgAu3", "space_group": "P-3m1", "share_of_atoms": 0.5, "formation_energy_eV_per_atom": -0.807, "structure_is_from": "Alexandria"}], "energy_above_that_mixture_meV_per_atom": 11}, "notes_on_the_results": {"notes": ["The crystal lies 30 meV per atom above another structure of this formula, one from the Materials Project in space group Fm-3m. That structure has a formation energy of −0.781 eV per atom and 18.4 Å³ per atom, and is listed with 4 atoms in its primitive cell. On its own mesh of k-points, that structure's gap is zero in r²SCAN.", "No lower state came from starting with parallel or opposed spins."]}, "run_times": {"relaxation_and_ground_state": ["The learned potential PET-MAD, first guess at the structure, which DFT may not use (4 atoms): 8 s on 4 vCPUs (AMD EPYC).", "Our DFT code, r²SCAN single point, 11 runs: from 6 s (4 atoms, 512 k-points, light settings) to 25 s (8 atoms, 216 k-points, spin-polarised, light settings) on 4 vCPUs (Intel Xeon), summing to 2.3 min.", "Our DFT code, r²SCAN relaxation (4 atoms, 486 k-points, 7 steps): 16 s on 4 vCPUs (Intel Xeon).", "Our DFT code, r²SCAN relaxation (4 atoms, 2,744 k-points, 6 steps): 12 s on 16 vCPUs (Intel Xeon).", "Our DFT code, r²SCAN single point with band energies (4 atoms, 576 k-points, bands at 270 k-points): 21 s on 4 vCPUs (Intel Xeon).", "Our DFT code, r²SCAN single point with density of states (4 atoms, 1,728 k-points): 21 s on 4 vCPUs (Intel Xeon).", "Our DFT code, r²SCAN+SOC single point with density of states (4 atoms, 1,728 k-points): 11 s on 16 vCPUs (Intel Xeon).", "Together these used 20 vCPU-minutes."]}}